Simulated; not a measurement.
{"material": "amorphous SiO₂/largely crystalline HfO₂ with an oxide layer of 50% Mg and 50% Sc", "family": "dipole layers between amorphous silica and largely crystalline hafnia", "design": {"dopant": "Sc", "codopant": "Mg", "share": 50}, "added_cations_1e14_per_cm2": {"Mg": 3.63, "Sc": 3.63}, "method": "Learned potentials made this structure. NEP89 quenched the two films, and PET-MAD relaxed them, and then, with every mass set to 25 u, melted the middle of the stack at 5000 K, held it at 3200 K for 4.5 ps, cooled it to 1400 K in 9 ps and then to 100 K, and relaxed it. r²SCAN at 500 eV (PAW, Γ point, dipole correction) then relaxed it for up to 12 steps, towards 0.12 eV/Å. Atoms tagged 0 stayed where the potentials put them, and those tagged 2 moved as one body. The undoped stacks' and crystalline oxides' values were calculated beforehand in the DFT code, with the same PAW files. A threshold shift is the vacuum step of a blank, which is the same stack with a layer of HfO₂, less this stack's.", "check_against_measurements": "This method missed its check: for six elements, differences between mean shifts were 0.32 V off, where 0.25 was allowed and predicting no change gives 0.44. That supports a large change's direction, and not its size. The other quantities are unchecked. Measured with Sc alone, in other stacks: −0.05 V for a whole film of its oxide, with fixed charge taken out (Adachi et al., ECS Transactions 11(4), 157, 2007).", "limits": "There is no silicon channel, gate metal or fixed charge, and the layer was put at the interface by hand. The potentials have no explicit long-range electrostatics. PET-MAD's energies favour large dipoles more than r²SCAN's do, so it probably exaggerates differences between layers. The slab's free faces can set its gap. The melt's height is fixed by an assumed volume for each oxide, which the added thickness mostly repeats.", "note": "This is one small glass. Its step scatters from glass to glass by 0.6 to 1.2 V, depending on the layer, so only the mean of many is a prediction. A state's shares are as the DFT code divides it among the atoms, and another division would give other shares.", "zero_of_the_shifts": "The blank only adds HfO₂ to HfO₂, which should shift nothing, yet its vacuum step lies 0.26 ± 0.05 V from that of the stack with no layer, for an unknown cause. So the zero of these shifts is unsure by about that much, and those from the blank were mostly more negative than the measured ones.", "threshold_shift_of_all_cells_V": {"mean": -0.277, "standard_error": 0.072, "cells": 128, "mean_from_the_stack_with_no_layer": -0.012}, "r2SCAN": {"vacuum_step_hafnia_less_silica_eV": -3.285, "slab_gap_eV": 2.311, "highest_filled_state_shares": {"O": 0.95, "Si": 0.04, "Hf": 0.0, "Mg": 0.02, "Sc": 0.0}, "lowest_empty_state_shares": {"O": 0.39, "Si": 0.0, "Hf": 0.6, "Mg": 0.0, "Sc": 0.0}, "threshold_shift_V": 1.357, "largest_force_left_eV_per_angstrom": 0.105, "dopants": {"Mg": {"effective_coordination_number": 3.77, "oxygen_bond_angstrom": 1.942, "share_of_its_oxygens_on_Si": 0.82, "share_of_its_oxygens_on_Hf": 0.27}, "Sc": {"effective_coordination_number": 4.69, "oxygen_bond_angstrom": 2.061, "share_of_its_oxygens_on_Si": 0.41, "share_of_its_oxygens_on_Hf": 0.59}}, "Si_O_Si_bridges": 39, "oxygens_on_one_Si": 18, "O_O_bonds": 0}, "structure_from_the_learned_potentials": {"cell_angstrom": [10.5, 10.5, 28.0], "elements": "O O O O Si O O Si Si Si O O Si O O O O Si Si O O O O O Si Si O Si O O O O O Si Si Si O Si Si Si Si O O O O O O Si O O O O O O O O O O Si Si Si O O Si O O Si O O O Si O O O O O Hf O O Hf O O O O Hf O O O O O O O Hf O Hf O Hf O O Hf O O Hf Hf Hf Hf O Hf Hf O O Hf O O Hf O O O O O O Hf Hf O Hf O O O O O Hf Hf Hf O O Hf O Hf O O Hf O O O O Mg Sc Sc Sc Mg O O O Mg O Mg O O Sc O O O", "tags": "101101000001100010010001011001010111111110001101100101011110111010010001211112222122122111112211122211121112211212122121211121121212222212211222111111111111111111", "positions_angstrom": [[2.243, 6.637, 10.32], [8.428, 9.501, 7.232], [1.354, 2.574, 9.257], [10.322, 6.523, 12.9], [6.46, 1.243, 5.756], [5.603, 8.532, 14.063], [7.334, 5.438, 5.473], [0.918, 10.482, 6.27], [5.293, 10.36, 8.0], [8.407, 6.592, 5.931], [3.147, 2.494, 5.839], [6.924, 4.676, 14.243], [4.27, 7.629, 13.765], [2.041, 4.934, 5.809], [6.105, 4.55, 7.722], [6.341, 0.931, 7.348], [5.275, 0.12, 9.597], [0.314, 2.493, 8.082], [7.405, 8.448, 7.928], [2.264, 9.194, 10.056], [0.814, 1.424, 6.992], [8.409, 8.034, 5.1], [5.873, 8.886, 7.539], [5.368, 5.521, 9.748], [0.693, 5.272, 6.677], [6.51, 0.3, 10.639], [6.374, 1.81, 11.415], [3.574, 0.929, 5.884], [9.287, 2.164, 8.476], [4.665, 3.059, 9.988], [3.861, 0.274, 7.36], [3.228, 7.876, 12.452], [2.281, 0.068, 5.372], [0.865, 9.338, 9.132], [9.181, 0.347, 14.032], [10.306, 5.226, 11.899], [3.79, 1.43, 12.082], [0.853, 6.515, 9.464], [9.214, 1.122, 9.715], [5.349, 4.654, 13.95], [3.115, 7.944, 10.77], [7.872, 6.982, 7.423], [10.147, 10.115, 5.321], [5.003, 0.852, 5.086], [6.6, 9.743, 11.777], [0.096, 7.948, 9.473], [0.218, 3.897, 7.341], [4.862, 2.514, 11.531], [1.116, 1.33, 12.273], [9.927, 5.966, 5.906], [1.153, 6.205, 7.904], [4.623, 7.914, 10.257], [7.592, 0.254, 5.095], [9.738, 9.602, 13.13], [3.555, 4.084, 7.849], [7.826, 0.313, 9.71], [10.017, 0.363, 15.449], [5.054, 3.626, 12.709], [2.452, 0.977, 13.04], [6.264, 4.364, 6.091], [5.993, 6.98, 10.294], [10.446, 0.051, 9.641], [10.423, 5.476, 10.29], [4.898, 4.13, 8.763], [9.343, 2.082, 10.97], [6.743, 2.852, 5.641], [3.355, 4.049, 6.224], [0.829, 4.067, 12.332], [0.94, 9.397, 7.474], [4.732, 4.597, 5.535], [8.635, 9.6, 5.623], [7.104, 7.941, 9.474], [4.43, 9.5, 21.099], [5.248, 6.357, 17.809], [6.012, 3.896, 18.245], [7.222, 0.862, 17.157], [8.705, 5.573, 14.153], [7.198, 0.754, 22.859], [1.9, 9.498, 20.893], [0.658, 2.5, 22.481], [7.198, 7.756, 22.87], [5.783, 0.841, 19.132], [7.198, 4.249, 22.865], [4.755, 4.254, 22.907], [2.006, 2.488, 18.78], [4.755, 7.748, 22.91], [4.434, 2.502, 21.094], [7.803, 7.754, 19.219], [8.475, 0.611, 19.306], [3.42, 2.546, 17.299], [3.179, 4.318, 19.227], [2.342, 9.975, 13.595], [5.903, 2.501, 22.488], [9.677, 9.5, 21.102], [4.322, 4.491, 17.366], [0.006, 6.395, 17.902], [7.227, 2.318, 18.694], [4.756, 0.753, 22.91], [7.149, 6.009, 20.91], [5.902, 9.5, 22.491], [8.313, 7.405, 14.745], [0.743, 4.021, 18.444], [3.792, 7.803, 17.114], [0.653, 6.001, 22.484], [9.561, 4.467, 17.372], [7.022, 9.667, 18.729], [7.626, 10.38, 14.237], [3.315, 7.75, 21.379], [5.898, 6.001, 22.491], [8.339, 4.346, 19.237], [9.884, 4.561, 15.4], [8.562, 7.752, 21.392], [8.944, 2.569, 17.466], [7.148, 9.502, 20.906], [7.036, 5.938, 18.729], [4.432, 6.003, 21.091], [10.01, 4.254, 22.912], [4.884, 0.703, 15.774], [1.952, 7.754, 22.857], [2.664, 7.752, 19.064], [9.678, 6.004, 21.098], [1.687, 5.883, 18.782], [1.586, 9.694, 18.767], [10.384, 9.169, 17.942], [3.318, 4.252, 21.376], [2.369, 2.082, 14.276], [0.689, 1.071, 18.264], [1.905, 2.503, 20.893], [3.011, 0.734, 19.307], [1.952, 4.248, 22.85], [9.38, 0.503, 17.268], [3.32, 0.751, 21.376], [8.566, 4.253, 21.39], [10.011, 0.752, 22.91], [9.681, 2.504, 21.098], [0.657, 9.498, 22.483], [8.145, 5.952, 17.074], [8.568, 0.752, 21.388], [1.951, 0.749, 22.847], [8.103, 9.213, 16.955], [9.47, 7.72, 16.608], [1.902, 6.007, 20.897], [10.009, 7.749, 22.914], [7.154, 2.506, 20.904], [4.667, 6.058, 13.626], [0.535, 2.696, 13.728], [7.37, 8.464, 12.96], [6.363, 9.944, 15.613], [0.891, 8.56, 13.643], [0.773, 2.626, 10.985], [4.645, 4.069, 15.359], [3.481, 7.744, 15.188], [8.808, 4.632, 12.309], [3.885, 2.242, 15.313], [9.185, 1.921, 13.651], [8.126, 2.76, 12.243], [2.824, 5.901, 17.144], [5.409, 9.103, 17.535], [4.379, 0.512, 17.68], [6.677, 6.943, 11.775], [0.454, 7.962, 15.427], [2.848, 9.614, 17.268]]}, "structure_after_r2SCAN": {"cell_angstrom": [10.5, 10.5, 28.0], "elements": "O O O O Si O O Si Si Si O O Si O O O O Si Si O O O O O Si Si O Si O O O O O Si Si Si O Si Si Si Si O O O O O O Si O O O O O O O O O O Si Si Si O O Si O O Si O O O Si O O O O O Hf O O Hf O O O O Hf O O O O O O O Hf O Hf O Hf O O Hf O O Hf Hf Hf Hf O Hf Hf O O Hf O O Hf O O O O O O Hf Hf O Hf O O O O O Hf Hf Hf O O Hf O Hf O O Hf O O O O Mg Sc Sc Sc Mg O O O Mg O Mg O O Sc O O O", "tags": "101101000001100010010001011001010111111110001101100101011110111010010001211112222122122111112211122211121112211212122121211121121212222212211222111111111111111111", "positions_angstrom": [[2.19, 6.628, 10.282], [8.428, 9.501, 7.232], [1.348, 2.579, 9.263], [10.03, 6.558, 12.818], [6.46, 1.243, 5.756], [5.344, 8.455, 14.005], [7.334, 5.438, 5.473], [0.918, 10.482, 6.27], [5.293, 10.36, 8.0], [8.407, 6.592, 5.931], [3.147, 2.494, 5.839], [6.584, 4.489, 14.031], [4.037, 7.566, 13.639], [2.041, 4.934, 5.809], [6.105, 4.55, 7.722], [6.341, 0.931, 7.348], [5.175, 0.133, 9.582], [0.314, 2.493, 8.082], [7.405, 8.448, 7.928], [2.231, 9.196, 9.971], [0.814, 1.424, 6.992], [8.409, 8.034, 5.1], [5.873, 8.886, 7.539], [5.371, 5.467, 9.779], [0.693, 5.272, 6.677], [6.388, 0.295, 10.629], [6.152, 1.762, 11.457], [3.574, 0.929, 5.884], [9.287, 2.164, 8.476], [4.575, 3.029, 9.956], [3.861, 0.274, 7.36], [3.152, 7.919, 12.315], [2.281, 0.068, 5.372], [0.806, 9.345, 9.109], [8.798, 0.325, 13.962], [10.114, 5.246, 11.837], [3.52, 1.278, 11.986], [0.802, 6.522, 9.438], [9.139, 1.122, 9.702], [4.994, 4.556, 13.828], [3.071, 7.945, 10.662], [7.872, 6.982, 7.423], [10.147, 10.115, 5.321], [5.003, 0.852, 5.086], [6.39, 9.698, 11.725], [0.038, 7.951, 9.469], [0.218, 3.897, 7.341], [4.593, 2.392, 11.463], [0.827, 1.304, 12.092], [9.927, 5.966, 5.906], [1.153, 6.205, 7.904], [4.59, 7.863, 10.172], [7.592, 0.254, 5.095], [9.304, 9.543, 13.068], [3.555, 4.084, 7.849], [7.73, 0.332, 9.74], [9.617, 0.291, 15.382], [4.588, 3.488, 12.678], [2.116, 0.858, 12.885], [6.264, 4.364, 6.091], [5.972, 6.953, 10.271], [10.349, 0.027, 9.636], [10.353, 5.475, 10.247], [4.898, 4.13, 8.763], [9.186, 2.134, 10.927], [6.743, 2.852, 5.641], [3.355, 4.049, 6.224], [0.614, 4.1, 12.353], [0.94, 9.397, 7.474], [4.732, 4.597, 5.535], [8.635, 9.6, 5.623], [7.096, 7.917, 9.481], [3.741, 9.398, 20.917], [4.63, 6.273, 17.672], [5.388, 3.815, 18.108], [6.642, 0.765, 17.001], [8.276, 5.542, 13.92], [6.51, 0.652, 22.676], [1.212, 9.397, 20.71], [-0.03, 2.399, 22.299], [6.51, 7.654, 22.688], [5.156, 0.753, 18.922], [6.51, 4.147, 22.682], [4.067, 4.153, 22.725], [1.413, 2.395, 18.57], [4.066, 7.647, 22.728], [3.745, 2.401, 20.912], [7.178, 7.656, 19.065], [7.845, 0.526, 19.147], [2.841, 2.476, 17.096], [2.546, 4.224, 19.057], [1.901, 9.859, 13.435], [5.215, 2.399, 22.305], [8.988, 9.398, 20.919], [3.723, 4.415, 17.205], [-0.624, 6.29, 17.793], [6.602, 2.226, 18.509], [4.068, 0.651, 22.728], [6.461, 5.907, 20.727], [5.214, 9.398, 22.308], [7.953, 7.345, 14.634], [0.16, 3.916, 18.181], [3.216, 7.71, 16.93], [-0.035, 5.899, 22.301], [8.942, 4.379, 17.186], [6.405, 9.567, 18.543], [7.25, 10.393, 14.198], [2.627, 7.649, 21.196], [5.209, 5.9, 22.308], [7.71, 4.236, 19.074], [9.364, 4.575, 15.259], [7.874, 7.651, 21.21], [8.322, 2.487, 17.281], [6.46, 9.4, 20.723], [6.42, 5.834, 18.548], [3.744, 5.901, 20.908], [9.322, 4.153, 22.73], [4.372, 0.632, 15.606], [1.263, 7.652, 22.674], [2.052, 7.655, 18.912], [8.99, 5.902, 20.915], [1.086, 5.786, 18.587], [0.996, 9.6, 18.58], [9.764, 9.089, 17.85], [2.63, 4.15, 21.193], [1.998, 1.934, 14.15], [0.086, 0.983, 18.109], [1.217, 2.402, 20.71], [2.4, 0.639, 19.121], [1.263, 4.146, 22.668], [8.792, 0.424, 17.128], [2.632, 0.649, 21.194], [7.878, 4.151, 21.208], [9.323, 0.65, 22.728], [8.992, 2.403, 20.916], [-0.032, 9.397, 22.3], [7.53, 5.868, 16.922], [7.88, 0.65, 21.205], [1.263, 0.647, 22.664], [7.535, 9.121, 16.808], [8.958, 7.642, 16.487], [1.214, 5.906, 20.715], [9.321, 7.647, 22.732], [6.465, 2.405, 20.721], [4.423, 5.995, 13.488], [0.228, 2.592, 13.573], [7.209, 8.48, 12.91], [5.882, 9.885, 15.45], [0.47, 8.472, 13.602], [0.614, 2.741, 10.917], [4.272, 4.049, 15.256], [3.133, 7.642, 15.002], [8.603, 4.622, 12.135], [3.531, 2.226, 15.096], [8.865, 1.885, 13.564], [7.874, 2.768, 12.118], [2.219, 5.818, 16.949], [4.814, 9.013, 17.354], [3.762, 0.41, 17.454], [6.631, 6.89, 11.782], [0.028, 7.916, 15.414], [2.247, 9.502, 17.073]]}, "run_times": ["melt and quench of 2 cells with the learned potential PET-MAD, 64 runs (162 atoms): 2,001 to 4,975 s each on 4 vCPUs (AMD EPYC, Intel Xeon).", "r²SCAN relaxation, 128 runs (162 atoms): 108 to 693 s each on 16 vCPUs (AMD EPYC, Intel Xeon).", "HSE06 single point, 4 runs (162 atoms): 415 to 692 s each on 16 vCPUs (AMD EPYC)."]}